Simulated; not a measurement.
{"formula": "Ba4Zr3TiO12", "space_group": "I4mm", "property": "vacancy", "of": {"defect": "O vacancy", "site": ["O", "2a", 0, 0, 0.5141], "charge": 0}, "method": {"name": "r²SCAN supercell, relaxed in a fixed cell", "program": "dft", "known_error": "In 25 pure metals the vacancy's energy was 0.3 eV from the measured one on average and up to 1.1 eV off, and O's in twelve oxides 0.8 eV and up to 1.9; no alloy or metallic compound was checked, and of magnetic compounds only two oxides, whose O vacancies were 0.3 and 0.9 eV too high."}, "notes": ["It is in a supercell of 80 atoms that repeats every 11.7 Å.", "In the compound the chemical potential of O is at most its element's, and wherever it is lower, the vacancy costs less by as much.", "This functional tends to spread electrons that may really be localised, with a distortion and a deep level, and no starting structure was made to localise one.", "Only the neutral defect was calculated, though in a crystal with a gap a charged one may cost less.", "An element's sites are numbered in the order in which the structure lists them.", "The remaining notes are on the crystal's structure and ground state.", "In a wide-gap oxide of Ti, V, Nb, Ta, Mo or W, the gap in r²SCAN is typically 0 to 15% below the measured edge of absorption, by our tests."], "values": {"formation_energy_with_its_atom_put_in_its_element_eV": 6.12, "the_same_with_no_atom_moved_eV": 6.74, "element_as": "O₂ molecules", "change_of_net_moment_muB": null}, "structure": {"cell": {"a": 8.302, "c": 8.323}, "sites": [["Ba", "8c", 0.2495, 0.2495, 0], ["Zr", "2a", 0, 0, 0.2465], ["Zr", "4b", 0, 0.5, 0.2521], ["Ti", "2a", 0, 0, 0.7446], ["O", "2a", 0, 0, -0.0012], ["O", "2a", 0, 0, 0.5141], ["O", "4b", 0, 0.5, 0.0032], ["O", "8d", 0.2421, 0, 0.7533], ["O", "8d", 0.25, 0, 0.2558]], "relaxed_in": "r²SCAN", "starting_structure": "an ordered model of a disordered alloy, made by putting other elements into a structure from the Materials Project or the Crystallography Open Database and relaxing it with the learned potential PET-OMat"}, "ground_state": {"method": "r²SCAN", "program": "dft", "energy_above_hull_meV_per_atom": 10, "magnetic_order": "none"}, "notes_on_the_results": {"notes": ["Of the sites that DFT relaxed, the cheapest is O2.", "Relaxing moves the nearest atoms: 1 Ti by 0.25 Å outwards; 1 Zr by 0.12 Å outwards.", "It has a moment of 1.19 μB. This cell's electrons don't divide between the spins in whole numbers, as a lone defect's would, so its moment is unsure. The crystal's gap in r²SCAN is 3.10 eV, and the vacancy leaves 1.0 electrons in it, about 2.6 eV above the valence band, and 1.0 electrons in the conduction band or near it. Electrons or holes crowd the band of so small a cell, and an estimate of that, 0.17 eV, has been taken off the energy. Even so, the vacancy's energy can lie 0.5 eV from a lone one's.", "A learned potential (PET-OMat) gave DFT its first guesses, and found no other low minimum by pushing the atoms around this vacancy. Also relaxed: O1, at the same energy (its largest move is Zr's 0.23 Å and its highest filled level lies about 2.6 eV above the valence band); O4, 0.02 eV higher (its largest move is Ti's 0.18 Å and its highest filled level lies about 2.6 eV above the valence band); O5, 0.86 eV higher (its largest move is O's 0.07 Å and its highest filled level lies about 3.0 eV above the valence band); O3, 0.89 eV higher."]}, "run_times": {"this_property": ["The learned potential PET-OMat, relaxations of a supercell with a vacancy (79 atoms, 5 defect positions): 38 s on 16 vCPUs (Intel Xeon).", "r²SCAN relaxation in a fixed cell, 9 runs (2×2×2 k-mesh): from 33 s (80 atoms, 8 steps) to 1.9 min (79 atoms, spin-polarised, 10 steps) on 16 vCPUs (AMD EPYC), summing to 9.0 min.", "r²SCAN single point, 21 runs (79 atoms): from 18 s (2×2×2 k-mesh) to 2.3 min (2×2×2 k-mesh, spin-polarised) on 16 vCPUs (AMD EPYC), summing to 18 min.", "r²SCAN single point, 2 runs (20 atoms): 13 s (32 k-points) and 23 s (4×4×4 k-mesh) on 4 vCPUs (AMD EPYC).", "Together these used 7.3 vCPU-hours.", "Its runs, timed or not, include those on the perfect crystal, but not any shared ones behind its element's energy."]}}